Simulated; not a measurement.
{"material": "amorphous Si₆₅P₁₅Ca₁₀Y₁₀ oxide", "nominal_atomic_percent": {"Ca": 3.42, "O": 65.81, "P": 5.13, "Si": 22.22, "Y": 3.42}, "how_its_cells_were_made": "The learned potential PET-MAD-S 1.6 cooled 6 melts of about 100 atoms (starting temperature 3900 to 4300 K) at 85 to 95 K/ps, with its pressure corrected to DFT's, to 45% of their starting temperature, and then to 300 K in a few ps. VASP, in r²SCAN+rVV10 without spin, then relaxed each glass's atoms and volume at 0 K. Springs kept the hot anions from pairing. So fast a quench leaves more disorder than a real glass has, and the composition may really crystallise or unmix.", "cell": "Number 6 of 6. One cell's values scatter about the glass's.", "atoms_in_the_cell": {"Ca": 3, "O": 67, "P": 5, "Si": 22, "Y": 5}, "structure": {"method": "A learned potential's quench, last relaxed in r²SCAN+rVV10 by our DFT code.", "cubic_cell_side_angstrom": 11.308, "positions_angstrom": {"Ca": [[0.13, 5.77, 8.19], [3.92, 2.24, 2.25], [8.16, 2.79, 3.39]], "O": [[6.87, 10.01, 9.73], [7.39, 4.19, 0.78], [0.8, 3.56, 7.75], [8.37, 0.64, 9.17], [10.11, 2.07, 7.39], [9.14, 4.68, 7.61], [10.43, 7.83, 8.61], [6.07, 10.31, 4.88], [9.51, 5.78, 0.81], [10.14, 9.96, 3.39], [8.12, 5.67, 10.0], [4.97, 5.14, 9.81], [2.89, 3.27, 6.23], [9.66, 7.31, 3.55], [3.28, 8.84, 6.75], [10.83, 3.57, 1.04], [1.67, 4.66, 4.44], [7.02, 1.71, 11.2], [8.93, 0.95, 2.61], [7.77, 2.55, 6.72], [0.2, 6.22, 5.89], [2.74, 4.89, 0.07], [3.06, 3.19, 9.59], [3.9, 9.31, 3.76], [6.03, 9.15, 0.74], [4.35, 0.45, 6.39], [6.36, 8.29, 3.14], [3.31, 7.07, 10.04], [7.05, 6.76, 1.01], [5.77, 7.72, 9.83], [9.77, 3.7, 5.31], [9.56, 9.87, 10.38], [3.9, 3.7, 3.89], [6.17, 2.43, 2.29], [1.43, 7.24, 3.72], [1.91, 2.24, 4.18], [4.32, 0.57, 3.82], [8.52, 8.8, 1.67], [0.35, 5.65, 2.0], [8.76, 9.63, 7.91], [0.8, 6.49, 10.36], [1.72, 9.23, 9.19], [11.16, 8.26, 1.66], [0.03, 0.2, 1.69], [7.96, 3.17, 9.34], [10.42, 4.27, 9.76], [5.82, 1.61, 8.91], [11.04, 9.46, 6.84], [0.5, 1.48, 9.09], [0.99, 1.23, 6.6], [2.57, 11.08, 2.24], [1.96, 1.83, 0.74], [2.86, 0.15, 8.76], [9.56, 4.6, 2.98], [2.9, 6.46, 5.78], [7.06, 4.16, 4.97], [5.24, 7.75, 5.4], [1.98, 10.99, 4.8], [6.3, 1.75, 5.03], [9.19, 7.68, 6.44], [4.2, 9.84, 10.36], [1.72, 10.61, 11.19], [2.18, 7.29, 1.14], [10.98, 0.9, 4.26], [4.59, 6.69, 7.71], [4.86, 3.28, 0.3], [5.41, 3.41, 6.79]], "P": [[10.36, 4.82, 1.73], [2.72, 3.54, 4.78], [0.29, 2.16, 7.77], [6.54, 3.09, 5.89], [9.87, 8.64, 7.39]], "Si": [[2.24, 6.44, 11.05], [2.72, 10.32, 9.88], [4.0, 7.48, 6.42], [0.95, 7.15, 2.2], [6.41, 2.88, 0.81], [4.7, 6.66, 9.3], [9.22, 3.27, 6.71], [9.8, 8.59, 2.64], [1.08, 1.08, 4.93], [7.95, 5.63, 0.31], [5.7, 9.22, 10.46], [1.52, 6.2, 5.0], [3.96, 4.1, 10.54], [8.43, 10.35, 9.37], [5.31, 0.43, 5.15], [10.25, 0.21, 2.93], [5.43, 8.92, 4.31], [7.24, 1.73, 9.58], [1.52, 0.34, 1.12], [3.18, 10.73, 3.67], [8.91, 4.43, 9.27], [7.0, 8.26, 1.66]], "Y": [[4.02, 2.0, 7.89], [9.41, 5.92, 5.1], [11.29, 8.7, 10.49], [0.89, 3.17, 10.6], [1.8, 10.21, 7.16]]}}, "density": {"method": "The volume that VASP's r²SCAN+rVV10 gave after the learned potential's quench.", "known_error": "It was 4% from the measured density (root mean square) in 45 oxide glasses and dense films.", "g_per_cm3": 2.77}, "thermal_conductivity": {"method": "Calculated by the harmonic theory of Allen and Feldman, in r²SCAN+rVV10 without spin, by our plane-wave PAW DFT code. That relaxed the cell's atoms again at its volume, to 0.003 eV/Å, and found its force constants by perturbation theory, at 500 eV and Γ. They were interpolated to 4×4×4 wavevectors, with the long-ranged forces of the Born charges. A mode's diffusivity sums its couplings to the others by the heat flux, and we gave that sum's delta function a Gaussian's standard deviation of 1.4 meV, which is four spacings of the lower half of the modes. The modes have Bose–Einstein statistics, and the structure is frozen at every temperature. Anharmonicity, the long free paths of sound waves, any electrons' heat and a film's interfaces are left out.", "known_error": "It usually reads low, and it failed its check on films. For about 55 bulk oxide glasses at room temperature, it gave a median 0.8 of the measured value, and 0.65 to 1.1 for eight in ten. About a quarter of those were measured as diffusivities, which we multiplied by our own heat capacities. For 19 oxide and nitride films the median was 0.8 too, but that range was 0.5 to 1.6, and it predicted the changes between one laboratory's films no better than assuming none. In–Zn and In–Ga–Zn oxides read 0.45 to 0.75, and no oxide of Hf or Zr could be checked. Other temperatures are nearly unchecked, and the cold values can be much lower still, as Si₃N₄'s was at 100 K.", "at_300_k_w_per_m_k": 0.76, "along_x_y_and_z_at_300_k_w_per_m_k": [0.795, 0.687, 0.798], "by_temperature_w_per_m_k": {"100 K": 0.415, "150 K": 0.553, "200 K": 0.645, "250 K": 0.711, "300 K": 0.76, "400 K": 0.828, "500 K": 0.872, "600 K": 0.901}}, "dielectric_response": {"method": "Perturbation theory in r²SCAN+rVV10 by our DFT code, on a shifted 2×2×2 mesh, with the ions' part from the harmonic modes at Γ. One soft mode can dominate that part in a cell.", "known_error": "These weren't themselves checked against measurements. In 356 oxide cells both constants were a median 2% above those of a method in VASP, whose static constant erred by about 25% against measured oxides. That one was 1.6 to 1.8 times too high for five of nine films with much La or Zr, and only 0.4 to 0.6 of the four highest measured constants, those of Nb₂O₅, SrTa₂O₆, LaLuO₃ and a bismuth borate.", "electronic_dielectric_constant": 2.45, "static_dielectric_constant": 6.28, "mean_born_charges_e": {"Ca": 2.34, "O": -1.69, "P": 3.42, "Si": 3.25, "Y": 3.6}}, "run_times": ["r²SCAN+rVV10 relaxation, perturbation theory with a field and Allen–Feldman sums in our DFT code (102 atoms): 560 s on 16 vCPUs (AMD EPYC)."]}